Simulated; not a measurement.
{"formula": "FeScTeO6", "space_group": "P4_2nm", "property": "orbital make-up of the electronic states", "method": {"name": "r²SCAN+U (U = 2.5 eV on Fe), with Löwdin's projections of the states", "program": "our DFT code", "known_error": "In our tests on eleven compounds of Cr to Ni, VASP's U, which acts on other orbitals than our DFT code's, gave the d states 1 to 9 points more of the valence edge, in one made the lowest empty state another band's, and moved the d states' centre up by up to 0.4 eV and the anion's p down by up to 0.6 in the five where those were compared, while another choice of orbitals often changes a share by 10 to 60% of itself."}, "notes": ["Our DFT code projects the states on free atoms' orbitals, made orthogonal by Löwdin's method, and our own script averages over energy, so counts and shares are approximate.", "A shell's centre is the mean energy of the middle 80% of its filled states, over all its element's atoms, and its marks are the means around their 10% and 90% points. Its count includes its share of the bonds, so a formally empty shell has one too.", "What a shell has below the lowest energy that is counted, as in the 2s bands of N, O and F, is left out, so its count can be short.", "Energies are from the valence-band top, and states are counted down to −12 eV, or −17 for Te 5s. A shell may have gaps between its marks, so its centre is a mean and needn't be a level. Weight in a distant band can pull a mark far out, and the centre too.", "The U lowers the filled states of the shell that it acts on and raises the empty ones, so these figures depend on its size.", "The shares of the highest filled and the lowest empty state are means over any states that are degenerate with them. Those within 0.3 eV can differ, since a flatter band nearby can outweigh that state.", "The rest of the states lies in shells that aren't named, such as most elements' outer s, or in no orbital, as between the atoms. Most metals' empty p shells aren't projected on, so their neighbours' counts and shares take in part of that weight.", "The d shell of Sc is wide enough to take in part of the neighbours' states, so its weight in the filled states can be too high.", "These states are calculated without spin–orbit coupling, which would split Te 5p.", "The remaining notes are on the crystal's structure and ground state.", "In our tests on oxides, the gap in r²SCAN with a U missed measured ones by 0.5 eV on average, and was about as often too wide as too narrow.", "r²SCAN+U can choose the wrong magnetic order, or give one to a crystal that really has none."], "structure": {"cell": {"a": 4.687, "c": 9.28}, "sites": [["Fe", "2a", 0, 0, 0], ["Sc", "2a", 0, 0, 0.3291], ["Te", "2a", 0, 0, 0.6646], ["O", "4c", 0.186, 0.186, 0.8241], ["O", "4c", 0.1942, 0.1942, 0.5103], ["O", "4c", 0.2079, 0.2079, 0.1609]], "relaxed_in": "r²SCAN+U (U = 2.5 eV on Fe)", "starting_structure": "a calculated one from the Alexandria database"}, "values": {"filled_shells": {"Fe 3d": {"electrons_per_atom": 5.6, "centre_eV": -5.93, "lower_mark_eV": -7.1, "upper_mark_eV": -2.1}, "Sc 3d": {"electrons_per_atom": 1.1, "centre_eV": -3.13, "lower_mark_eV": -6.0, "upper_mark_eV": -1.2}, "Te 5s": {"electrons_per_atom": 0.7, "centre_eV": -9.8, "lower_mark_eV": -10.0, "upper_mark_eV": -8.3}, "Te 5p": {"electrons_per_atom": 1.2, "centre_eV": -5.68, "lower_mark_eV": -7.0, "upper_mark_eV": -3.9}, "O 2p": {"electrons_per_atom": 5.1, "centre_eV": -2.69, "lower_mark_eV": -6.0, "upper_mark_eV": -0.8}}, "shares_within_0.3_eV_of_the_valence_band_top_percent": {"O 2p": 97, "Fe 3d": 1, "the rest": 1}, "shares_within_0.3_eV_of_the_conduction_band_bottom_percent": {"Fe 3d": 80, "O 2p": 9, "Te 5s": 5, "Sc 3d": 4, "Te 5p": 1, "the rest": 2}, "shares_of_the_highest_filled_state_percent": {"O 2p": 99}, "shares_of_the_lowest_empty_state_percent": {"Fe 3d": 73, "O 2p": 10, "Te 5s": 7, "Sc 3d": 7, "Te 5p": 1, "the rest": 2}}, "ground_state": {"method": "r²SCAN+U", "program": "our DFT code", "energy_above_hull_meV_per_atom": 18, "magnetic_order": "antiferromagnetic"}, "run_times": {"this_property": ["Our DFT code, r²SCAN+U single point with density of states (36 atoms, 54 k-points, 432-point k-mesh for the density of states, spin-polarised): 12 min on 16 vCPUs (AMD EPYC)."]}}